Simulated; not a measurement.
{"subject": "A step of wet etching: the Si–O bond of Si–OH at a corner of the cage Si₄O₆, whose other corners bear H, attacked in water by HF₂⁻, with 3 further water molecules", "context": "The cluster is a free molecule that stands for one site of SiO₂, with no lattice to hold it. The etchant is met in buffered and dilute HF. Clusters and etchants are crossed systematically, so this needn't be a workable etch, and one step's rate isn't a film's etch rate.", "cluster_smiles": "O1[SiH]2O[SiH]3O[SiH]1O[Si:1]([OH:2])(O2)O3", "etchant_smiles": "[F-:3].F", "numbered_atoms": "1 is the centre, 2 leaves it, and 3 or an atom like it attacks. Protons on N, O, S and halogens are free to move, so the names are of the starting forms.", "total_charge": -1, "method": {"search": "A learned potential (OrbMol-v2), with a correction for the solvent that we fitted to DFT, searched at random for the complexes, intermediates and saddles, with protons passing directly or by way of the other molecules. It kept only paths on which the named etchant breaks the named bond, though a water may bind the centre too, and which leave the cluster's other bonds whole. So an attack by another of the molecules, on another bond or on a capping group may be faster. Most of that search ran on a quicker network that we taught to copy the potential, which then refined the lowest. All structures are closed shells, so no path by way of radicals, or of the solid's own electrons and holes, was searched.", "structures_and_vibrations": "B3LYP-D4 in PySCF, in a C-PCM continuum of water with SMD's radii (but at least 2 Å for metals), then converged the lowest candidates, followed each saddle downhill to both its ends by relaxations in short steps, and gave the vibrations, by differences of its forces. Its basis is def2-SVP on H to F, and def2-TZVP on heavier atoms without the main groups' f functions, with diffuse functions on N, chalcogens and halogens. Every structure, vibration and energy here is from DFT or beyond. ", "energies": "Final energies are single points by PySCF, in the def2-TZVPD basis with density fitting, in SMD's continuum of water at 25 °C, with SMD18's radii for Br and I and at least 2 Å for each metal. Elements past Kr have def2's scalar-relativistic core potentials, and there is no other relativity, no spin–orbit coupling and no counterpoise correction. The second continuum is C-PCM, with 1.2 times the van der Waals radii (1.32 Å for H, and at least 2.4 Å for metals) and no surface tensions. The values in a vacuum are on the same structures. There most ions with two or more negative charges don't bind their last electrons, which only the basis holds in. CCSD(T) is a composite estimate of its basis limit in a vacuum, with ωB97M-V's solvation energy added: Hartree–Fock in quadruple zeta, MP2's correlation extrapolated from triple and quadruple zeta (both by PySCF), and Psi4's DLPNO-CCSD(T) less its local MP2 in triple zeta, with its normal cut-offs, but for a tight one on pairs and looser ones on triples. The bases are jun-cc-pV(n+d)Z for H, B to F and Al to Cl, cc-pwCVnZ for the d block, and aug-cc-pwCVnZ less its highest diffuse shell for the heavier p block, with core potentials from Cu on. The d block's outer cores and the heavier p block's d shells are correlated, and other cores are frozen. On 14 small reactions of ours, the local approximation was 0.014 eV (0.6% of their mean size) from canonical CCSD(T) on average, and at most 0.04 eV (3%), and bound every complex a little too weakly. ωB97M-V was repeated in def2-QZVPPD, as a check of the basis. Psi4 repeated ωB97M-V as a second code, with PCMSolver's IEF-PCM on the same spheres, in the median of five tilings. It began from PySCF's orbitals in a small basis, and took from PySCF SMD's surface tensions and any core potentials' integrals.", "charges_and_bond_orders": "Charges, Wiberg's bond orders (both in intrinsic atomic orbitals) and frontier levels are ωB97M-V's in SMD. Atoms are numbered by their lines in that point's own structure, and angles are in degrees.", "free_energies": "A free energy adds to each method's energy the zero-point and thermal terms of a rigid rotor and harmonic oscillator, with Grimme's free-rotor entropy for soft modes, at 1 mol/L. Each state is the lowest arrangement that was found for it, with no symmetry number or entropy of conformers, so values are for one bond. Changes of conformer and of hydrogen bonds, the moves of protons away from an intermediate's centre or within the reactants' and products' complexes, and a metal's uptake of water are all taken to be fast.", "barriers_and_rates": "The barrier is the largest rise in free energy along the path, from the separate reactants, their complex, or any intermediate that is reached before that rise's top. B3LYP-D4, with estimated thermal terms, judges which minima off the path are so reached. But where such a minimum seemed deep enough to raise the barrier, and its way in lay within about 30 kJ/mol of that top, ωB97M-V at 25 °C settles it for all methods. Every method's barrier is along the path that is lowest by ωB97M-V, which needn't be its own lowest. Rates are Eyring's, with no tunnelling or recrossing. The continuum is that of pure water at 25 °C at every temperature, which is a rough stand-in for a hot or concentrated bath, and its own entropy is counted in the energy. Bringing molecules together costs a gas's entropy here, so a barrier from the separate reactants probably grows too fast with temperature, by roughly 15 kJ/mol in 100 K, and these rates give no reliable activation energy."}, "known_errors": "These calculations missed their check against measurements, in every method. On 31 measured rates of molecules in water, ωB97M-V's barriers are 13 kJ/mol (17%) off on average, which is over a hundredfold in rate. It orders 49 of 53 clearly different pairs of molecules' rates rightly, but its differences are about as far off as the measured ones are large. Against 19 etch rates of Si, Ge and their compounds, each taken as one site's barrier, it's 27 kJ/mol (30%) off, and orders only 16 of 21 clear pairs rightly, so it doesn't predict selectivities. Its 22 activation energies are 30 kJ/mol (51%) too low on average. No molecule tested an oxidation, fluoride's attack on Si, or any bond of Si or Ge but Si–O, and nothing tested HfO₂, ZrO₂, a low-k film or any III–V compound but AlN. For Si–O bonds, ωB97M-V's barriers are 13 kJ/mol (19%) too high on average for four methylsiloxanes with H₃O⁺ and OH⁻, but 30 (30%) too low against six etch rates of silica. In our own tests, three new searches in place of the one, with an earlier and less thorough way of following them up, moved 102 barriers by 4 kJ/mol (6%) on average, 13 of them by over 10, and by at most 26. Converging and vibrating the structures again in a triple-zeta basis on every atom moved 21 smaller cases' barriers by 1.2 kJ/mol (1.4%) on average, and by at most 4. The forces leave out the grid's response. Adding it, on a finer grid, moved 34 structures' free energies by 0.3 kJ/mol on average (0.4% of a typical barrier), and by at most 3.", "separate_reactants": {"about": "The zero of every level is the cluster alone at 1 mol/L, and the etchant together with its waters at 1 mol/L, each in the continuum. The etchant's waters are arranged as in a further search, for forms with fewer hydrogen bonds, whose softer vibrations lower the free energy. ", "cluster": {"centre": "Si2", "centre's_charge": 1.95, "centre's_neighbours": [{"atoms": "Si2–O1", "group": "OH, which leaves", "length_ang": 1.6, "bond_order": 0.84, "charge": -0.88, "hydrogen_bonds_accepted": 0}, {"atoms": "Si2–O3", "group": "O(Si)", "length_ang": 1.649, "bond_order": 0.7, "charge": -1.01, "hydrogen_bonds_accepted": 0, "angle_from_the_leaving_atom": 110}, {"atoms": "Si2–O10", "group": "O(Si)", "length_ang": 1.654, "bond_order": 0.69, "charge": -1.02, "hydrogen_bonds_accepted": 0, "angle_from_the_leaving_atom": 115}, {"atoms": "Si2–O11", "group": "O(Si)", "length_ang": 1.654, "bond_order": 0.69, "charge": -1.02, "hydrogen_bonds_accepted": 0, "angle_from_the_leaving_atom": 115}], "highest_filled_eV": -12.014, "lowest_empty_eV": 0.717}, "etchant_with_its_waters": {"molecules": "HF₂⁻ + 3 H₂O", "highest_filled_eV": -11.33, "imaginary_modes_counted_as_real_per_cm": ["52i"]}}, "mechanism": "associative: the centre takes a new group, and the bond breaks afterwards", "lowest_path_found": [{"point": "the reactants' complex", "molecules": "Si₄H₄O₇ + HF₂⁻ + 3 H₂O", "free_energy_at_25_C_kJ_per_mol": {"ωB97M-V": 23.8, "PBE0-D3(BJ)": 19.8, "r²SCAN-D4": 12.4, "LC-ωPBE-D3(BJ)": 28.3, "ωB97M-V in C-PCM": 18.7}, "energy_without_thermal_terms_by_ωB97M-V_kJ_per_mol": -52.8, "centre": "Si8", "centre's_charge": 1.92, "centre's_neighbours": [{"atoms": "Si8–O9", "group": "OH, which leaves", "length_ang": 1.593, "bond_order": 0.87, "charge": -0.92, "hydrogen_bonds_accepted": 0}, {"atoms": "Si8–O7", "group": "O(Si)", "length_ang": 1.652, "bond_order": 0.71, "charge": -1.01, "hydrogen_bonds_accepted": 0, "angle_from_the_leaving_atom": 113}, {"atoms": "Si8–O10", "group": "O(Si)", "length_ang": 1.668, "bond_order": 0.66, "charge": -1.01, "hydrogen_bonds_accepted": 1, "angle_from_the_leaving_atom": 114}, {"atoms": "Si8–O11", "group": "O(Si)", "length_ang": 1.651, "bond_order": 0.69, "charge": -1.01, "hydrogen_bonds_accepted": 0, "angle_from_the_leaving_atom": 114}]}, {"point": "saddle 1", "what": "Between the two ends of its descents, Si8–F12 forms.", "unstable_mode_per_cm": "149i", "that_mode_mostly_changes": ["Si8–F12"], "free_energy_at_25_C_kJ_per_mol": {"ωB97M-V": 38.8, "PBE0-D3(BJ)": 42.7, "r²SCAN-D4": 34.2, "LC-ωPBE-D3(BJ)": 47.2, "ωB97M-V in C-PCM": 39.5}, "energy_without_thermal_terms_by_ωB97M-V_kJ_per_mol": -37.6, "centre": "Si8", "centre's_charge": 1.9, "centre's_neighbours": [{"atoms": "Si8–O9", "group": "OH, which leaves", "length_ang": 1.62, "bond_order": 0.82, "charge": -0.88, "hydrogen_bonds_accepted": 0}, {"atoms": "Si8–O7", "group": "O(Si)", "length_ang": 1.665, "bond_order": 0.67, "charge": -1.01, "hydrogen_bonds_accepted": 0, "angle_from_the_leaving_atom": 122}, {"atoms": "Si8–O10", "group": "O(Si)", "length_ang": 1.663, "bond_order": 0.67, "charge": -1.01, "hydrogen_bonds_accepted": 0, "angle_from_the_leaving_atom": 122}, {"atoms": "Si8–O11", "group": "O(Si)", "length_ang": 1.695, "bond_order": 0.63, "charge": -1.02, "hydrogen_bonds_accepted": 0, "angle_from_the_leaving_atom": 99}, {"atoms": "Si8–F12", "group": "F", "length_ang": 2.283, "bond_order": 0.18, "charge": -0.6, "hydrogen_bonds_accepted": 2, "angle_from_the_leaving_atom": 78}]}, {"point": "intermediate 1", "what": "an adduct", "molecules": "Si₄H₄O₇F⁻ + HF + 3 H₂O", "free_energy_at_25_C_kJ_per_mol": {"ωB97M-V": 15.3, "PBE0-D3(BJ)": 15.2, "r²SCAN-D4": 6.9, "LC-ωPBE-D3(BJ)": 20.5, "ωB97M-V in C-PCM": 14.3}, "energy_without_thermal_terms_by_ωB97M-V_kJ_per_mol": -67.3, "centre": "Si8", "centre's_charge": 1.9, "centre's_neighbours": [{"atoms": "Si8–O9", "group": "OH, which leaves", "length_ang": 1.674, "bond_order": 0.72, "charge": -0.86, "hydrogen_bonds_accepted": 1}, {"atoms": "Si8–O7", "group": "O(Si)", "length_ang": 1.714, "bond_order": 0.6, "charge": -1.0, "hydrogen_bonds_accepted": 1, "angle_from_the_leaving_atom": 125}, {"atoms": "Si8–O10", "group": "O(Si)", "length_ang": 1.827, "bond_order": 0.49, "charge": -1.03, "hydrogen_bonds_accepted": 1, "angle_from_the_leaving_atom": 88}, {"atoms": "Si8–O11", "group": "O(Si)", "length_ang": 1.691, "bond_order": 0.65, "charge": -1.02, "hydrogen_bonds_accepted": 0, "angle_from_the_leaving_atom": 126}, {"atoms": "Si8–F12", "group": "F", "length_ang": 1.692, "bond_order": 0.51, "charge": -0.64, "hydrogen_bonds_accepted": 0, "angle_from_the_leaving_atom": 87}]}, {"point": "saddle 2", "what": "Between the two ends of its descents, Si8–F13 forms, H20 moves from O16 to O14, H21 moves from F13 to O16 and H22 moves from O14 to O9.", "unstable_mode_per_cm": "165i", "that_mode_mostly_changes": ["Si8–F13", "O16–H21", "F13–H21"], "free_energy_at_25_C_kJ_per_mol": {"ωB97M-V": 35.6, "PBE0-D3(BJ)": 44.1, "r²SCAN-D4": 25.1, "LC-ωPBE-D3(BJ)": 45.1, "ωB97M-V in C-PCM": 42.0}, "energy_without_thermal_terms_by_ωB97M-V_kJ_per_mol": -40.3, "centre": "Si8", "centre's_charge": 1.86, "centre's_neighbours": [{"atoms": "Si8–O9", "group": "OH, which leaves", "length_ang": 1.725, "bond_order": 0.62, "charge": -0.87, "hydrogen_bonds_accepted": 1}, {"atoms": "Si8–O7", "group": "O(Si)", "length_ang": 1.781, "bond_order": 0.54, "charge": -1.0, "hydrogen_bonds_accepted": 1, "angle_from_the_leaving_atom": 165}, {"atoms": "Si8–O10", "group": "O(Si)", "length_ang": 1.765, "bond_order": 0.55, "charge": -1.03, "hydrogen_bonds_accepted": 0, "angle_from_the_leaving_atom": 90}, {"atoms": "Si8–O11", "group": "O(Si)", "length_ang": 1.734, "bond_order": 0.58, "charge": -1.03, "hydrogen_bonds_accepted": 0, "angle_from_the_leaving_atom": 99}, {"atoms": "Si8–F12", "group": "F", "length_ang": 1.678, "bond_order": 0.53, "charge": -0.63, "hydrogen_bonds_accepted": 0, "angle_from_the_leaving_atom": 88}, {"atoms": "Si8–F13", "group": "FH", "length_ang": 2.188, "bond_order": 0.21, "charge": -0.53, "hydrogen_bonds_accepted": 0, "angle_from_the_leaving_atom": 85}], "other_changing_bonds": [{"atoms": "F13–H21", "length_ang": 1.095, "bond_order": 0.45}, {"atoms": "O16–H21", "length_ang": 1.264, "bond_order": 0.37}], "other_imaginary_modes_counted_as_real_per_cm": ["35i"]}, {"point": "intermediate 2", "what": "an adduct", "molecules": "Si₄H₅O₇F₂⁻ + 3 H₂O", "free_energy_at_25_C_kJ_per_mol": {"ωB97M-V": -19.3, "PBE0-D3(BJ)": -7.5, "r²SCAN-D4": -23.9, "LC-ωPBE-D3(BJ)": -9.2, "ωB97M-V in C-PCM": -16.3}, "energy_without_thermal_terms_by_ωB97M-V_kJ_per_mol": -104.0, "centre": "Si8", "centre's_charge": 1.88, "centre's_neighbours": [{"atoms": "Si8–O9", "group": "OH₂, which leaves", "length_ang": 1.9, "bond_order": 0.4, "charge": -0.7, "hydrogen_bonds_accepted": 0}, {"atoms": "Si8–O7", "group": "O(Si)", "length_ang": 1.765, "bond_order": 0.56, "charge": -1.03, "hydrogen_bonds_accepted": 0, "angle_from_the_leaving_atom": 179}, {"atoms": "Si8–O10", "group": "O(Si)", "length_ang": 1.818, "bond_order": 0.49, "charge": -1.01, "hydrogen_bonds_accepted": 1, "angle_from_the_leaving_atom": 87}, {"atoms": "Si8–O11", "group": "O(Si)", "length_ang": 1.771, "bond_order": 0.54, "charge": -1.04, "hydrogen_bonds_accepted": 0, "angle_from_the_leaving_atom": 85}, {"atoms": "Si8–F12", "group": "F", "length_ang": 1.698, "bond_order": 0.51, "charge": -0.65, "hydrogen_bonds_accepted": 0, "angle_from_the_leaving_atom": 88}, {"atoms": "Si8–F13", "group": "F", "length_ang": 1.693, "bond_order": 0.51, "charge": -0.65, "hydrogen_bonds_accepted": 0, "angle_from_the_leaving_atom": 87}], "imaginary_modes_counted_as_real_per_cm": ["74i"]}, {"point": "saddle 3", "what": "Between the two ends of its descents, Si8–O9 breaks.", "unstable_mode_per_cm": "72i", "that_mode_mostly_changes": ["Si8–O9"], "free_energy_at_25_C_kJ_per_mol": {"ωB97M-V": 9.9, "PBE0-D3(BJ)": 18.6, "r²SCAN-D4": 5.7, "LC-ωPBE-D3(BJ)": 22.5, "ωB97M-V in C-PCM": 9.9}, "energy_without_thermal_terms_by_ωB97M-V_kJ_per_mol": -76.5, "centre": "Si8", "centre's_charge": 1.94, "centre's_neighbours": [{"atoms": "Si8–O9", "group": "OH₂, which leaves", "length_ang": 2.94, "bond_order": 0.07, "charge": -0.75, "hydrogen_bonds_accepted": 1}, {"atoms": "Si8–O7", "group": "O(Si)", "length_ang": 1.692, "bond_order": 0.63, "charge": -1.02, "hydrogen_bonds_accepted": 0, "angle_from_the_leaving_atom": 176}, {"atoms": "Si8–O10", "group": "O(Si)", "length_ang": 1.726, "bond_order": 0.59, "charge": -1.02, "hydrogen_bonds_accepted": 0, "angle_from_the_leaving_atom": 75}, {"atoms": "Si8–O11", "group": "O(Si)", "length_ang": 1.782, "bond_order": 0.54, "charge": -1.01, "hydrogen_bonds_accepted": 1, "angle_from_the_leaving_atom": 85}, {"atoms": "Si8–F12", "group": "F", "length_ang": 1.675, "bond_order": 0.55, "charge": -0.63, "hydrogen_bonds_accepted": 0, "angle_from_the_leaving_atom": 79}, {"atoms": "Si8–F13", "group": "F", "length_ang": 1.657, "bond_order": 0.58, "charge": -0.61, "hydrogen_bonds_accepted": 0, "angle_from_the_leaving_atom": 76}]}, {"point": "the products' complex", "molecules": "Si₄H₃O₆F₂⁻ + 4 H₂O", "free_energy_at_25_C_kJ_per_mol": {"ωB97M-V": -1.0, "PBE0-D3(BJ)": 2.9, "r²SCAN-D4": -6.5, "LC-ωPBE-D3(BJ)": 9.0, "ωB97M-V in C-PCM": -1.4}, "energy_without_thermal_terms_by_ωB97M-V_kJ_per_mol": -86.9, "centre": "Si8", "centre's_charge": 1.96, "centre's_neighbours": [{"atoms": "Si8–O9", "group": "OH₂, which leaves", "length_ang": 3.965, "bond_order": 0, "charge": -0.8, "hydrogen_bonds_accepted": 1}, {"atoms": "Si8–O7", "group": "O(Si)", "length_ang": 1.703, "bond_order": 0.61, "charge": -1.01, "hydrogen_bonds_accepted": 1}, {"atoms": "Si8–O10", "group": "O(Si)", "length_ang": 1.798, "bond_order": 0.52, "charge": -1.02, "hydrogen_bonds_accepted": 1}, {"atoms": "Si8–O11", "group": "O(Si)", "length_ang": 1.689, "bond_order": 0.64, "charge": -1.02, "hydrogen_bonds_accepted": 0}, {"atoms": "Si8–F12", "group": "F", "length_ang": 1.687, "bond_order": 0.53, "charge": -0.64, "hydrogen_bonds_accepted": 0}, {"atoms": "Si8–F13", "group": "F", "length_ang": 1.638, "bond_order": 0.61, "charge": -0.59, "hydrogen_bonds_accepted": 0}]}], "barrier": {"at_25_C_kJ_per_mol": {"ωB97M-V": 38.8, "PBE0-D3(BJ)": 44.1, "r²SCAN-D4": 34.2, "LC-ωPBE-D3(BJ)": 47.2, "ωB97M-V in C-PCM": 42.0}, "range_over_the_methods_kJ_per_mol": 13.0, "that_range_as_percent_of_ωB97M-V's_barrier": 33, "by_ωB97M-V_it_runs": "from the separate reactants to saddle 1", "its_parts_by_ωB97M-V_kJ_per_mol": {"energy_in_a_vacuum": -85.6, "the_continuum": 48.0, "zero_point_energy": 12.1, "thermal_enthalpy": -4.8, "minus_T_times_entropy": 69.1}, "the_same_rise_by_the_structures'_B3LYP-D4_kJ_per_mol": 36.7, "the_same_rise_in_repeats_kJ_per_mol": {"ωB97M-V/def2-QZVPPD": 41.0, "ωB97M-V by Psi4": 38.3}}, "rates": [{"celsius": 25, "barrier_by_ωB97M-V_kJ_per_mol": 38.8, "log10_of_the_rate_per_second_with_1_mol_per_L_of_etchant": {"ωB97M-V": 6.0, "PBE0-D3(BJ)": 5.1, "r²SCAN-D4": 6.8, "LC-ωPBE-D3(BJ)": 4.5, "ωB97M-V in C-PCM": 5.4}, "log10_of_the_dilute_rate_constant_from_the_separate_reactants_by_ωB97M-V_L_per_mol_s": 6.0}, {"celsius": 80, "barrier_by_ωB97M-V_kJ_per_mol": 51.2, "log10_of_the_rate_per_second_with_1_mol_per_L_of_etchant": {"ωB97M-V": 5.3, "PBE0-D3(BJ)": 4.4, "r²SCAN-D4": 6.0, "LC-ωPBE-D3(BJ)": 4.1, "ωB97M-V in C-PCM": 4.7}}], "another_path": {"mechanism": "associative: the centre takes a new group, and the bond breaks afterwards", "points": ["the reactants' complex", "saddle 1", "intermediate 1", {"point": "saddle 4", "what": "Between the two ends of its descents, Si8–F13 forms and H25 moves from F13 to O16.", "unstable_mode_per_cm": "176i", "that_mode_mostly_changes": ["Si8–F13", "O16–H25", "F13–H25"], "free_energy_at_25_C_kJ_per_mol": {"ωB97M-V": 43.1, "PBE0-D3(BJ)": 50.6, "r²SCAN-D4": 33.7, "LC-ωPBE-D3(BJ)": 52.8, "ωB97M-V in C-PCM": 47.7}, "energy_without_thermal_terms_by_ωB97M-V_kJ_per_mol": -38.8, "centre": "Si8", "centre's_charge": 1.87, "centre's_neighbours": [{"atoms": "Si8–O9", "group": "OH, which leaves", "length_ang": 1.707, "bond_order": 0.66, "charge": -0.93, "hydrogen_bonds_accepted": 0}, {"atoms": "Si8–O7", "group": "O(Si)", "length_ang": 1.736, "bond_order": 0.57, "charge": -1.03, "hydrogen_bonds_accepted": 0, "angle_from_the_leaving_atom": 100}, {"atoms": "Si8–O10", "group": "O(Si)", "length_ang": 1.761, "bond_order": 0.56, "charge": -1.02, "hydrogen_bonds_accepted": 0, "angle_from_the_leaving_atom": 163}, {"atoms": "Si8–O11", "group": "O(Si)", "length_ang": 1.786, "bond_order": 0.51, "charge": -1.01, "hydrogen_bonds_accepted": 1, "angle_from_the_leaving_atom": 87}, {"atoms": "Si8–F12", "group": "F", "length_ang": 1.693, "bond_order": 0.52, "charge": -0.64, "hydrogen_bonds_accepted": 0, "angle_from_the_leaving_atom": 90}, {"atoms": "Si8–F13", "group": "FH", "length_ang": 2.258, "bond_order": 0.19, "charge": -0.56, "hydrogen_bonds_accepted": 0, "angle_from_the_leaving_atom": 83}], "other_changing_bonds": [{"atoms": "F13–H25", "length_ang": 1.107, "bond_order": 0.44}, {"atoms": "O16–H25", "length_ang": 1.248, "bond_order": 0.38}]}, {"point": "intermediate 3", "what": "an adduct", "molecules": "Si₄H₄O₇F₂²⁻ + H₃O⁺ + 2 H₂O", "free_energy_at_25_C_kJ_per_mol": {"ωB97M-V": 18.6, "PBE0-D3(BJ)": 22.8, "r²SCAN-D4": 3.2, "LC-ωPBE-D3(BJ)": 27.1, "ωB97M-V in C-PCM": 24.4}, "energy_without_thermal_terms_by_ωB97M-V_kJ_per_mol": -70.6, "centre": "Si8", "centre's_charge": 1.87, "centre's_neighbours": [{"atoms": "Si8–O9", "group": "OH, which leaves", "length_ang": 1.761, "bond_order": 0.56, "charge": -0.88, "hydrogen_bonds_accepted": 1}, {"atoms": "Si8–O7", "group": "O(Si)", "length_ang": 1.911, "bond_order": 0.42, "charge": -0.98, "hydrogen_bonds_accepted": 1, "angle_from_the_leaving_atom": 89}, {"atoms": "Si8–O10", "group": "O(Si)", "length_ang": 1.785, "bond_order": 0.54, "charge": -1.03, "hydrogen_bonds_accepted": 0, "angle_from_the_leaving_atom": 176}, {"atoms": "Si8–O11", "group": "O(Si)", "length_ang": 1.784, "bond_order": 0.53, "charge": -1.03, "hydrogen_bonds_accepted": 0, "angle_from_the_leaving_atom": 90}, {"atoms": "Si8–F12", "group": "F", "length_ang": 1.707, "bond_order": 0.5, "charge": -0.66, "hydrogen_bonds_accepted": 0, "angle_from_the_leaving_atom": 92}, {"atoms": "Si8–F13", "group": "F", "length_ang": 1.725, "bond_order": 0.47, "charge": -0.61, "hydrogen_bonds_accepted": 1, "angle_from_the_leaving_atom": 88}]}, {"point": "saddle 5", "what": "Between the two ends of its descents, H20 moves from O14 to O9 and H27 moves from O15 to O14.", "unstable_mode_per_cm": "712i", "that_mode_mostly_changes": ["O15–H27", "O14–H27"], "free_energy_at_25_C_kJ_per_mol": {"ωB97M-V": 16.3, "PBE0-D3(BJ)": 18.3, "r²SCAN-D4": -3.1, "LC-ωPBE-D3(BJ)": 22.7, "ωB97M-V in C-PCM": 22.5}, "energy_without_thermal_terms_by_ωB97M-V_kJ_per_mol": -65.9, "note": "By ωB97M-V, with the thermal terms, it lies under a neighbouring minimum, and so is no barrier from that side.", "centre": "Si8", "centre's_charge": 1.87, "centre's_neighbours": [{"atoms": "Si8–O9", "group": "OH, which leaves", "length_ang": 1.782, "bond_order": 0.53, "charge": -0.85, "hydrogen_bonds_accepted": 1}, {"atoms": "Si8–O7", "group": "O(Si)", "length_ang": 1.868, "bond_order": 0.45, "charge": -1.0, "hydrogen_bonds_accepted": 1, "angle_from_the_leaving_atom": 90}, {"atoms": "Si8–O10", "group": "O(Si)", "length_ang": 1.786, "bond_order": 0.54, "charge": -1.03, "hydrogen_bonds_accepted": 0, "angle_from_the_leaving_atom": 177}, {"atoms": "Si8–O11", "group": "O(Si)", "length_ang": 1.786, "bond_order": 0.53, "charge": -1.03, "hydrogen_bonds_accepted": 0, "angle_from_the_leaving_atom": 89}, {"atoms": "Si8–F12", "group": "F", "length_ang": 1.709, "bond_order": 0.5, "charge": -0.66, "hydrogen_bonds_accepted": 0, "angle_from_the_leaving_atom": 91}, {"atoms": "Si8–F13", "group": "F", "length_ang": 1.724, "bond_order": 0.47, "charge": -0.61, "hydrogen_bonds_accepted": 1, "angle_from_the_leaving_atom": 87}], "other_changing_bonds": [{"atoms": "O9–H20", "length_ang": 1.432, "bond_order": 0.24}, {"atoms": "O14–H20", "length_ang": 1.061, "bond_order": 0.6}, {"atoms": "O14–H27", "length_ang": 1.202, "bond_order": 0.43}, {"atoms": "O15–H27", "length_ang": 1.218, "bond_order": 0.41}]}, "intermediate 2", "saddle 3", "the products' complex"], "barrier_at_25_C_kJ_per_mol": {"ωB97M-V": 43.1, "PBE0-D3(BJ)": 50.6, "r²SCAN-D4": 34.2, "LC-ωPBE-D3(BJ)": 52.8, "ωB97M-V in C-PCM": 47.7}}, "net_reaction": {"about": "That bond's reaction with the neutral reagent, between separate molecules in the continuum with no explicit water, each at 1 mol/L but for water, which is pure. Against eight measured equilibria, ωB97M-V's net reactions are 28 kJ/mol (109%) too favourable for the four in which HF replaces a borate's OH, and 6 (47%) off on average for the rest. Against the NBS tables (Wagman et al., J. Phys. Chem. Ref. Data 11, Suppl. 2, 1982), ωB97M-V in SMD hydrates a lone HF 14 kJ/mol (43%) too weakly, and a water 4 kJ/mol (16%) too strongly, which by itself makes the side with HF too high.", "smiles": "F + O[Si]12O[SiH]3O[SiH](O[SiH](O3)O1)O2 >> F[Si]12O[SiH]3O[SiH](O[SiH](O3)O1)O2 + O", "free_energy_at_25_C_kJ_per_mol": {"ωB97M-V": -17.4, "PBE0-D3(BJ)": -16.5, "r²SCAN-D4": -19.9, "LC-ωPBE-D3(BJ)": -15.6, "CCSD(T)": -19.1, "ωB97M-V in C-PCM": -15.6}, "energy_without_thermal_terms_by_ωB97M-V_kJ_per_mol": -26.4}, "other_saddles_or_held_points": {"about": "These are the structures' own B3LYP-D4 energies, with no thermal terms, above the reactants' complex. None is on the paths above.", "list": [{"between": ["intermediate 1", "an adduct"], "is_a_saddle": true, "energy_kJ_per_mol": 23.6, "changing_bonds_ang": ["O–H 1.17", "F–H 1.17"]}, {"between": ["intermediate 2", "an adduct"], "is_a_saddle": true, "energy_kJ_per_mol": 39.0, "changing_bonds_ang": ["Si–F 3.23"]}]}, "starts_in_the_search": 8584, "series": ["Si–OH on a siloxane cage, in which what changes is the cage", "Si–OH at a corner of the cage Si₄O₆, whose other corners bear H with each etchant"], "structures_ang": {"the separate cluster": ["O -0.024 -1.476 2.688", "Si -0.026 -0.721 1.277", "O 0.973 0.590 1.333", "Si 1.116 1.520 -0.035", "O 1.568 0.453 -1.224", "Si 0.613 -0.879 -1.489", "O -0.903 -0.265 -1.765", "Si -1.562 0.739 -0.619", "O -0.441 1.946 -0.420", "O -1.494 -0.132 0.792", "O 0.506 -1.619 -0.007", "H -0.549 -2.275 2.850", "H 2.018 2.651 0.117", "H 1.099 -1.751 -2.548", "H -2.894 1.219 -0.951"], "the reactants' complex": ["O 2.237 1.672 -2.194", "Si 2.059 0.214 -1.422", "O 0.706 -0.468 -2.085", "Si -0.718 0.386 -2.031", "O -0.322 1.839 -2.764", "Si 0.946 2.717 -2.171", "O 0.614 2.938 -0.558", "Si 0.292 1.597 0.350", "O -0.029 1.925 1.875", "O 1.621 0.614 0.129", "O -0.926 0.816 -0.447", "F 0.242 -3.143 0.112", "F -1.561 -2.055 -0.773", "O -2.786 -1.064 1.388", "O -0.775 -0.247 3.073", "O 1.376 -1.641 2.020", "H 3.240 -0.634 -1.492", "H -1.853 -0.224 -2.697", "H 1.193 3.961 -2.885", "H -0.345 1.130 2.435", "H -0.637 -2.606 -0.334", "H -2.357 -1.431 0.575", "H -3.333 -1.787 1.731", "H -0.021 -0.831 2.811", "H -1.532 -0.563 2.516", "H 1.701 -0.885 1.499", "H 0.970 -2.231 1.342"], "saddle 1": ["O -0.032 0.408 1.717", "Si 0.032 1.992 1.200", "O 1.496 2.547 1.745", "Si 2.843 1.700 1.256", "O 2.584 0.156 1.823", "Si 1.217 -0.610 1.285", "O 1.278 -0.536 -0.359", "Si 1.346 0.943 -1.119", "O 1.794 1.099 -2.669", "O 0.174 1.907 -0.439", "O 2.725 1.590 -0.375", "F -0.466 0.095 -2.218", "F -0.703 -2.212 -2.327", "O -2.854 0.646 -0.966", "O -2.599 -0.947 1.347", "O -1.415 -3.130 0.143", "H -1.100 2.786 1.656", "H 4.088 2.283 1.738", "H 1.061 -1.957 1.813", "H 1.125 0.787 -3.299", "H -0.582 -1.182 -2.276", "H -1.987 0.507 -1.400", "H -2.810 0.093 -0.154", "H -2.219 -1.760 0.936", "H -1.819 -0.474 1.689", "H -2.008 -3.886 0.015", "H -1.167 -2.844 -0.763"], "intermediate 1": ["O -1.099 2.395 0.267", "Si -2.302 1.247 0.417", "O -3.163 1.359 -1.005", "Si -2.290 1.011 -2.372", "O -1.017 2.083 -2.342", "Si -0.051 2.135 -0.990", "O 0.538 0.612 -0.806", "Si -0.455 -0.777 -0.963", "O -0.262 -2.200 -0.104", "O -1.541 -0.187 0.382", "O -1.630 -0.468 -2.139", "F 0.604 -1.424 -2.113", "F 2.252 0.603 2.793", "O -0.348 -0.444 2.967", "O 2.397 -2.711 0.489", "O 2.856 -0.050 0.566", "H -3.141 1.486 1.587", "H -3.083 1.118 -3.591", "H 0.993 3.150 -1.078", "H 2.791 -1.044 0.526", "H 2.527 0.322 1.833", "H 0.548 -0.058 2.908", "H 2.818 -3.173 -0.253", "H 1.444 -2.649 0.245", "H -0.714 -0.368 2.063", "H -0.783 -2.236 0.711", "H 2.111 0.265 0.003"], "saddle 2": ["O -2.512 2.222 -0.315", "Si -2.975 0.774 0.370", "O -3.548 -0.124 -0.914", "Si -2.441 -0.417 -2.124", "O -1.981 1.101 -2.636", "Si -1.311 2.070 -1.458", "O -0.113 1.216 -0.775", "Si -0.243 -0.427 -0.101", "O -0.068 -1.860 0.843", "O -1.626 0.048 0.889", "O -1.142 -1.093 -1.427", "F 1.281 -0.739 -0.732", "F 0.896 0.529 1.504", "O 2.241 -2.876 1.630", "O 2.404 2.338 -0.731", "O 3.006 -0.410 1.982", "H -4.001 0.964 1.394", "H -3.020 -1.203 -3.211", "H -0.896 3.366 -1.991", "H 2.854 -1.401 1.842", "H 1.888 0.109 1.706", "H 1.350 -2.562 1.292", "H 2.905 1.918 -0.017", "H 1.525 1.892 -0.711", "H 2.651 -3.345 0.887", "H -0.784 -1.957 1.484", "H 3.660 -0.135 1.318"], "intermediate 2": ["O -0.057 -2.585 1.723", "Si 0.975 -1.681 0.779", "O 0.855 -2.358 -0.738", "Si -0.683 -2.304 -1.387", "O -1.615 -3.172 -0.310", "Si -1.653 -2.542 1.235", "O -2.079 -0.990 1.119", "Si -1.318 0.255 0.126", "O -0.512 1.606 -0.940", "O 0.354 -0.188 0.685", "O -1.173 -0.769 -1.311", "F -2.822 0.818 -0.426", "F -1.372 1.405 1.368", "O 1.521 0.794 -2.485", "O 0.663 3.650 0.292", "O 1.665 1.794 1.997", "H 2.347 -1.729 1.284", "H -0.717 -2.896 -2.724", "H -2.500 -3.345 2.117", "H 0.222 1.268 -1.525", "H 2.607 1.613 1.863", "H 1.862 -0.064 -2.185", "H 0.057 4.240 0.766", "H 1.089 3.092 0.993", "H -0.141 2.399 -0.452", "H 1.235 0.635 -3.399", "H 1.190 1.054 1.537"], "saddle 3": ["O -1.362 0.231 2.925", "Si -0.031 0.625 2.004", "O 0.753 -0.829 1.758", "Si -0.185 -1.965 0.972", "O -1.492 -2.208 1.971", "Si -2.428 -0.869 2.278", "O -2.884 -0.281 0.822", "Si -1.787 0.226 -0.361", "O 0.121 1.270 -2.340", "O -0.605 1.086 0.557", "O -0.751 -1.224 -0.361", "F -2.496 1.696 -0.737", "F -2.379 -0.334 -1.804", "O 2.965 -0.299 -0.304", "O 2.213 2.300 -0.898", "O 1.252 -1.244 -2.335", "H 0.829 1.605 2.659", "H 0.554 -3.197 0.716", "H -3.544 -1.158 3.172", "H 0.550 0.406 -2.549", "H 1.955 -0.976 -1.697", "H 2.454 -0.543 0.488", "H 1.867 2.771 -0.125", "H 1.414 2.050 -1.424", "H -0.208 1.611 -3.184", "H 2.742 0.653 -0.451", "H 0.481 -1.403 -1.751"], "the products' complex": ["O -1.583 -1.497 -0.008", "Si -2.261 0.008 -0.278", "O -2.906 -0.084 -1.809", "Si -1.799 -0.361 -3.014", "O -1.063 -1.789 -2.574", "Si -0.371 -1.904 -1.069", "O 0.735 -0.690 -0.990", "Si 0.376 0.887 -1.523", "O 2.339 -0.990 1.366", "O -1.001 1.030 -0.375", "O -0.646 0.794 -2.865", "F 1.752 0.905 -2.498", "F 0.927 2.277 -0.855", "O -0.157 1.632 2.256", "O 2.630 1.647 2.109", "O -0.099 -1.106 2.744", "H -3.262 0.342 0.730", "H -2.405 -0.424 -4.337", "H 0.194 -3.220 -0.800", "H 1.535 -1.131 1.920", "H -0.185 -0.124 2.653", "H 0.821 1.747 2.213", "H 2.957 2.156 1.351", "H 2.631 0.705 1.805", "H -0.696 -1.461 2.065", "H -0.432 1.544 1.318", "H 1.968 -0.893 0.467"], "saddle 4": ["O 0.465 2.410 -2.297", "Si -0.231 0.898 -2.279", "O 1.027 -0.134 -1.866", "Si 1.697 0.204 -0.369", "O 2.258 1.761 -0.499", "Si 1.102 2.915 -0.842", "O -0.062 2.765 0.275", "Si -0.950 1.315 0.628", "O -0.899 1.329 2.334", "O -1.266 0.860 -1.043", "O 0.465 0.225 0.685", "F -2.477 2.044 0.659", "F -2.185 -0.550 0.936", "O 0.008 -2.790 -1.664", "O 0.757 -1.756 2.513", "O -1.103 -2.634 0.772", "H -0.798 0.543 -3.577", "H 2.759 -0.740 -0.036", "H 1.683 4.252 -0.937", "H -1.690 1.738 2.710", "H -0.372 -2.517 1.437", "H 0.700 -3.459 -1.774", "H 0.361 -1.580 3.379", "H 0.647 -0.918 1.998", "H -1.678 -1.528 0.825", "H 0.444 -1.933 -1.849", "H -0.662 -2.721 -0.121"], "intermediate 3": ["O -1.366 2.517 0.366", "Si 0.196 3.036 0.078", "O 0.219 3.351 -1.561", "Si -0.088 2.016 -2.513", "O -1.624 1.540 -2.063", "Si -1.787 1.136 -0.459", "O -0.664 0.008 -0.124", "Si 1.215 0.179 -0.428", "O 1.230 -1.449 -1.099", "O 1.169 1.785 0.349", "O 0.920 0.848 -2.055", "F 2.903 0.336 -0.623", "F 1.462 -0.533 1.124", "O 0.237 -3.593 -0.019", "O -1.359 -2.011 1.169", "O 0.006 -1.230 3.247", "H 0.500 4.238 0.854", "H -0.038 2.353 -3.935", "H -3.153 0.716 -0.144", "H 0.693 -2.796 -0.450", "H -0.381 -0.483 3.730", "H 0.617 -0.830 2.586", "H -1.094 -1.157 0.599", "H 1.021 -1.423 -2.042", "H -0.967 -1.803 2.078", "H 0.900 -3.994 0.565", "H -0.768 -2.756 0.767"], "saddle 5": ["O -1.367 2.535 0.336", "Si 0.198 3.049 0.057", "O 0.236 3.348 -1.585", "Si -0.072 2.008 -2.530", "O -1.613 1.542 -2.087", "Si -1.775 1.142 -0.479", "O -0.651 0.027 -0.134", "Si 1.189 0.186 -0.415", "O 1.219 -1.460 -1.097", "O 1.170 1.801 0.348", "O 0.931 0.839 -2.057", "F 2.883 0.316 -0.604", "F 1.437 -0.533 1.133", "O 0.194 -3.445 0.004", "O -1.397 -2.079 1.192", "O 0.061 -1.281 3.308", "H 0.498 4.259 0.822", "H -0.009 2.336 -3.954", "H -3.142 0.722 -0.168", "H 0.677 -2.631 -0.477", "H -0.301 -0.527 3.798", "H 0.618 -0.886 2.599", "H -1.173 -1.234 0.674", "H 0.989 -1.438 -2.036", "H -1.019 -1.891 2.093", "H 0.842 -3.850 0.602", "H -0.624 -2.853 0.657"]}, "run_times": ["search by a learned potential (OrbMol-v2) plus a model of solvation (27 atoms): 922 s on 32 vCPUs (AMD EPYC).", "convergence of saddles, with the descents to their ends, by B3LYP-D4 in C-PCM water, in PySCF, 7 runs (27 atoms): 728 to 1,363 s each on 16 vCPUs (AMD EPYC, Intel Xeon).", "relaxation of the lowest candidates by B3LYP-D4 in C-PCM water, in PySCF, 6 runs (27 atoms): 340 to 807 s each on 16 vCPUs (AMD EPYC, Intel Xeon).", "vibrations by B3LYP-D4 in C-PCM water, in PySCF, 10 runs (27 atoms): 793 to 1,171 s each on 32 vCPUs (AMD EPYC, Intel Xeon).", "def2-TZVPD single points in PySCF, in four functionals in SMD water, and in ωB97M-V also in C-PCM and a vacuum, 11 runs (27 atoms): 680 to 1,254 s each on 8 vCPUs (AMD EPYC, Intel Xeon).", "search by a learned potential (OrbMol-v2) plus a model of solvation, 3 runs (12 to 15 atoms): 17 to 333 s each on 16 vCPUs (AMD EPYC, Intel Xeon).", "relaxation of the lowest candidates by B3LYP-D4 in C-PCM water, in PySCF, 2 runs (14 to 15 atoms): 42 to 135 s each on 8 vCPUs (AMD EPYC).", "vibrations by B3LYP-D4 in C-PCM water, in PySCF, 2 runs (14 to 15 atoms): 225 to 245 s each on 16 vCPUs (AMD EPYC).", "relaxation of the lowest candidates by B3LYP-D4 in C-PCM water, in PySCF, 3 runs (2 to 12 atoms): 12 to 105 s each on 4 vCPUs (AMD EPYC).", "vibrations by B3LYP-D4 in C-PCM water, in PySCF, 3 runs (2 to 12 atoms): 7 to 189 s each on 4 vCPUs (AMD EPYC).", "search by a learned potential (OrbMol-v2) plus a model of solvation, 2 runs (2 to 3 atoms): 10 to 11 s each on 4 vCPUs (AMD EPYC).", "ωB97M-V/def2-QZVPPD single point in SMD water, in PySCF, 10 runs (27 atoms): 213 to 307 s each on 32 vCPUs (AMD EPYC, Intel Xeon).", "def2-TZVPD single points in PySCF, in four functionals in SMD water, and in ωB97M-V also in C-PCM and a vacuum, 5 runs (2 to 15 atoms): 11 to 479 s each on 4 vCPUs (AMD EPYC, Intel Xeon).", "ωB97M-V/def2-QZVPPD single point in SMD water, in PySCF (15 atoms): 251 s on 8 vCPUs (AMD EPYC).", "ωB97M-V/def2-QZVPPD single point in SMD water, in PySCF (12 atoms): 67 s on 4 vCPUs (AMD EPYC)."]}